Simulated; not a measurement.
{"formula": "K4GeSe4", "space_group": "P-43n", "property": "point defect", "of": {"defect": "interstitial Se"}, "method": {"name": "HSE06 supercell at one k-point, with the atoms held where r²SCAN+rVV10 left them after a search in PBEsol, and corrected for its size", "program": "VASP 6.6.1, with our DFT code for the band gap and the permittivities, and pydefect 0.10.1 for the correction"}, "notes": ["Charges from +2 to −2 were calculated, in a supercell of 72 atoms whose images lie 13.2 Å apart. There, at one mean-value k-point, away from Γ, VASP relaxed 16 defect structures with PBEsol, and then, with r²SCAN+rVV10, the best at each charge that the defect held. A relaxation stops, often at its first step in the second functional, once it is predicted to gain under 4 meV more in the first or 8 meV in the second, and that gain is counted. One that runs out of steps may have up to 50 meV left. The size correction (after Kumagai and Oba) uses a static permittivity of 6.6.", "Each charge's spin was chosen at a k-point that splits degenerate levels, and in PBEsol unless another came close there, so a higher one may be the true one. Only its likeliest places were calculated, so a lower one may have been missed. Only the nearest neighbours are listed, so longer bonds may be left out.", "The remaining notes are on the crystal's structure and ground state.", "The gap in r²SCAN+rVV10 is typically 20 to 30% too narrow, by our tests."], "caution": "Some of these results are doubtful; see the notes after them.", "values": {"host_band_gap_eV": 3.23, "stable_charges": [2, 1, 0, -2], "transition_levels": [{"charges": "+2/+1", "above_valence_band_eV": 0.53, "below_conduction_band_eV": 2.7}, {"charges": "+1/0", "above_valence_band_eV": 0.67, "below_conduction_band_eV": 2.57}, {"charges": "0/-2", "above_valence_band_eV": 3.1, "below_conduction_band_eV": 0.13}]}, "structure": {"cell": {"a": 13.19}, "sites": [["K", "8e", 0.1498, 0.1498, 0.1498], ["K", "24i", 0.089, 0.3507, 0.8677], ["Ge", "2a", 0, 0, 0], ["Ge", "6c", 0.25, 0.5, 0], ["Se", "8e", 0.3969, 0.3969, 0.3969], ["Se", "24i", 0.0984, 0.3472, 0.614]], "relaxed_in": "r²SCAN+rVV10", "starting_structure": "a calculated one from the Materials Project"}, "ground_state": {"method": "r²SCAN+rVV10", "program": "our DFT code", "energy_above_hull_meV_per_atom": 0, "magnetic_order": "none"}, "notes_on_the_results": {"notes": ["VASP then ran HSE06 on five of the defect's structures and on the perfect cell, with the atoms held. Those are the states that were stable in r²SCAN or might become so, and the hybrid hasn't tested any other charge. The valence-band top is the perfect cell's highest level, moved by r²SCAN's step from its k-point to the true top, and the gap of 3.2 eV is HSE06's by our DFT code.", "As the Fermi level rises through the gap, the defect's charge goes from +2 to +1, then 0, then −2. (+2/+1) lies 0.53 eV above the valence-band top and 2.70 eV below the conduction-band bottom. (+1/0) lies 0.67 eV above the valence-band top and 2.57 eV below the conduction-band bottom. (0/−2) lies 3.10 eV above the valence-band top and 0.13 eV below the conduction-band bottom. It takes more than one electron at once (negative U), and there the charge −1 lies 0.16 eV higher.", "Counting from the valence-band top, the study from r²SCAN+rVV10's energies, in the same gap, has (+2/+1) at 0.44 eV; (+1/0) at 0.70 eV; (0/−2) at 2.96 eV.", "At a charge of −2, it has 2 Se at 2.59 to 2.99 Å and 2 K at 2.92 to 2.99 Å, and one Se atom has moved 1.2 Å away from it. At a charge of 0, it has 1 Se at 2.32 Å, and one Se atom has moved 0.9 Å away from it. At a charge of +1, with one unpaired electron and 73% of the atoms' spin on two Se, it has 1 Se at 2.38 Å, and one K atom has moved 1.0 Å away from it. At a charge of +2, it has 2 Se at 2.45 to 2.50 Å, and one K atom has moved 1.3 Å away from it.", "That near the conduction-band bottom, and at so high a charge, (0/−2) may not lie in the gap at all, given the error of the correction for the cell's size. Not every starting structure settled in the search for a distortion that traps a hole at a charge of −2, so a lower state at a charge of −1 may have been missed.", "The charge +1 is stable by only 0.07 eV, which is within this method's error, so it may not be stable at all. In the study in r²SCAN, the last hole at a charge of +2 is bound hardly more deeply, if at all, than one that traps itself in the perfect crystal, which gains 0.50 eV with its self-interaction avoided. So it may belong or pass to the host, and that charge may not be stable. In the study in r²SCAN, the last electron at a charge of −2 is bound hardly more deeply, if at all, than one that traps itself in the perfect crystal, which gains 0.49 eV with its self-interaction avoided. So it may belong or pass to the host, and that charge may not be stable. HSE06 often makes so wide a gap too narrow, by a few tenths of an eV or, in the widest, by over 2 eV, so levels may lie further from one edge or both than is given, and one just inside the true gap may be missed."], "on_the_method": {"known_error": "This sort of defect wasn't checked systematically, but donors' levels deeper than 0.1 eV were 0.3 eV from measured ones on average, and anion vacancies' 0.5 eV."}}, "run_times": {"this_property": ["Our DFT code, r²SCAN single point (72 atoms, 4 k-points): 59 s on 4 vCPUs (Intel Xeon).", "Our DFT code, r²SCAN single point (72 atoms, 3×3×3 k-mesh): 55 s on 16 vCPUs (Intel Xeon).", "Our DFT code, r²SCAN single point with band energies, 4 runs (72 atoms): from 40 s (4 k-points, bands at 7 k-points) to 63 s (4 k-points, bands at 6 k-points) on 16 vCPUs (Intel Xeon), summing to 3.5 min.", "Our DFT code, HSE06 single point with band energies (72 atoms, 4 k-points, bands at 1 k-point): 46 min on 32 vCPUs (Intel Xeon).", "Our DFT code, r²SCAN DFPT Γ-point phonons, permittivity and Born charges with their ground state (72 atoms, 2×2×2 k-mesh, 4×4×4 k-mesh for the field's response in a reduced basis): 2.3 h on 32 vCPUs (Intel Xeon).", "pydefect, finite-size charge corrections, 26 runs: 2 to 7 s each on 4 vCPUs (Intel Xeon), summing to 99 s.", "Its runs, timed or not, include those on the perfect crystal, and the semilocal search for the defect's structures."]}}